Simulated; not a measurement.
{"step": "the O vacancy + H₂ → 2 H on its cations", "site": "a vacancy of O", "place": "0.7 Å into the amorphous Al₂O₃ from interface 1, amorphous InGa₃Zn₂O₈ under amorphous Al₂O₃", "stack": "amorphous Al₂O₃ on amorphous InGa₃Zn₂O₈", "series": ["the reactions of one O vacancy (at O134, a vacancy of O) in a stack of amorphous Al₂O₃ on amorphous InGa₃Zn₂O₈, by the reagent", "the step the O vacancy + H₂ → 2 H on its cations, at the O vacancy of amorphous Al₂O₃ in a stack of amorphous Al₂O₃ on amorphous InGa₃Zn₂O₈, by its depth at interface 1, amorphous InGa₃Zn₂O₈ under amorphous Al₂O₃", "the O vacancy + H₂ → 2 H on its cations, at the vacancy that O134 leaves in a stack of amorphous Al₂O₃ on amorphous InGa₃Zn₂O₈, and in stacks made from the same glass, by the channel's share of In among In and Ga"], "model": "The clean cell has 270 atoms and is 11.0 × 11.0 Å in the plane. It repeats 14 Å of amorphous InGa₃Zn₂O₈ and 11 Å of amorphous Al₂O₃, with no vacuum. The periodic stack has 14 Å of amorphous InGa₃Zn₂O₈ and 11 Å of amorphous Al₂O₃, with two abrupt interfaces and no hydrogen. Both glasses were melted and quenched together, with walls to keep their cations from mixing, on the learned potential NEP89, and then annealed on the learned potential PET-MAD, while a restraint kept the layers from polarising along the normal. This one was chosen from 8 that r²SCAN relaxed, by their energies, gaps, built-in fields and odd coordinations. It was quenched as InGaZnO₄, and Ga then replaced half of the In, evenly in depth and on the sites with fewer neighbours. r²SCAN aged it by keeping whichever of 1022 local disturbances lowered it, and relaxed its atoms and its period at a fixed area. The glass rearranged on that replacement, with atoms moving by up to 2.2 Å, so a site may have other neighbours than in the InGaZnO₄ stack. It is one model of many possible local structures.", "method": "Plane-wave PAW DFT in our DFT code, with waves that fade out about a cutoff of 510 eV and end at 561, the one k-point (¼, ¼, ¼) and 0.01 eV of Gaussian smearing. A model of springs sketched routes for this step, with its possible partners and the sides from which they meet. A learned potential followed those, and proposed 2 routes. The meta-GGA r²SCAN took a single point at each one's top, and relaxed the ends of each, with all atoms free in a fixed lattice. It ran a climbing-image nudged elastic band of five inner images on 2 of them, and the one with about the lowest top is given, with a preference for the named bonds and for low ends. The screened hybrid HSE06 then relaxed that route's ends and band again. The values in the double range-separated hybrid HISS are single points on HSE06's structures. The values in r²SCAN+rVV10 and the GGA RPBE are single points on r²SCAN's structures. The periodic images of each stage's fitted dipole are removed by this study's own model of layered dielectrics. Every functional's start, top and end were solved with a search for lower electronic states. This is one step at one site of one model, and another mechanism can be lower. The energies have no vibrations, tunnelling or temperature.", "known_errors": "Against 10 measured activation energies of H₂'s reaction with dangling bonds and of the H's loss, with zero-point terms, HSE06 was 0.35 eV off on average (16% of their size). That missed our marks, but beat predicting no change between like cases. The others' mean misses were: HISS 0.36 eV (17%), r²SCAN 0.39 eV (18%). At the Si and Ge of a channel, its barriers counted from H₂ in the gas were on average 0.33 eV too low (21%), and its energies to free an H atom 0.48 eV too high (18%). Some of the measured barriers count from H₂ dissolved in the oxide, which could move that first error by 0.1 eV (6%) either way. Those are all in Si, SiGe, SiC or SiO₂, and no other material's, passivant's or step's energy was checked. In 162 cases drawn at random, a wider search from another seed found a top over 0.1 eV lower in r²SCAN for 11, by up to 1.05 eV (65% of its barrier). In 124 cases, VASP's r²SCAN barrier on the same structures differed by 0.01 eV on average (0.9%). A site alone was relaxed once from the clean stack's structure, with no search for lower forms. ", "notes": ["In r²SCAN another route's start, with the reactants placed otherwise, lies 0.74 eV under this one's, so the barrier from there is that much higher."], "conventions": "The reaction energy is the end's less the start's. Each is this route's own local minimum, with the reactants or the products side by side, and their lowest form can lie well under it. Atoms keep their numbers in the clean stack, but for added ones and the site's own H, which follow those, and z runs across the layers. Each near atom is given in one periodic image, so a bond may cross the cell's edge. An IAO charge is an atom's charge in our DFT code's intrinsic atomic orbitals.", "bonds_in_HSE06": {"broken": ["Ga3–O103", "Ga25–O106", "O82–Al176", "H271–H272"], "formed": ["O82–Al149", "Al149–H271", "Al149–H272", "Al171–H272", "Al182–H271"]}, "barrier_eV": {"HSE06": 0.37, "HISS": 0.37, "r²SCAN": 0.28, "r²SCAN+rVV10": 0.29, "RPBE": 0.34}, "reverse_barrier_eV": {"HSE06": 2.13, "HISS": 2.37, "r²SCAN": 2.12, "r²SCAN+rVV10": 2.1, "RPBE": 1.93}, "reaction_energy_eV": {"HSE06": -1.76, "HISS": -2.0, "r²SCAN": -1.85, "r²SCAN+rVV10": -1.81, "RPBE": -1.59}, "agreement_of_the_functionals": {"spread_of_the_barrier": "0.09 eV, or 24% of HSE06's barrier", "all_give_the_reaction_energy_one_sign": true}, "paths": {"HSE06": {"distance_along_it_angstrom": [0.0, 1.01, 2.07, 3.56, 4.88, 6.07, 7.27], "uncorrected_energy_eV": [0.0, 0.02, 0.03, 0.09, 0.37, -1.37, -1.76], "lengths_angstrom": {"Ga3–O103": [2.16, 2.15, 2.14, 2.44, 2.65, 2.68, 2.76], "Ga25–O106": [2.12, 2.11, 2.12, 2.49, 2.59, 2.57, 2.84], "O82–Al149": [2.59, 2.6, 2.6, 2.59, 2.55, 2.43, 2.08], "O82–Al176": [2.11, 2.12, 2.11, 2.06, 2.12, 2.27, 2.53], "Al149–H271": [2.97, 2.37, 2.92, 2.95, 2.51, 2.51, 1.86], "Al149–H272": [2.39, 2.92, 2.38, 2.25, 1.87, 1.63, 1.72], "Al171–H272": [4.22, 4.74, 4.16, 3.53, 2.6, 1.9, 1.74], "Al179–H271": [3.1, 2.65, 3.33, 2.94, 2.74, 2.9, 2.9], "Al182–H271": [2.83, 2.92, 3.25, 2.3, 1.75, 1.64, 1.72], "H271–H272": [0.74, 0.74, 0.74, 0.76, 0.92, 2.13, 2.12]}}, "r²SCAN": {"distance_along_it_angstrom": [0.0, 0.9, 1.7, 2.56, 3.39, 4.17, 5.03], "uncorrected_energy_eV": [0.0, 0.04, 0.14, 0.28, -0.96, -1.65, -1.85], "lengths_angstrom": {"Ga3–O103": [2.16, 2.28, 2.49, 2.64, 2.65, 2.67, 2.78], "Ga25–O106": [2.16, 2.42, 2.56, 2.6, 2.58, 2.63, 2.87], "O82–Al149": [2.56, 2.56, 2.55, 2.49, 2.43, 2.17, 2.07], "O82–Al176": [2.14, 2.11, 2.13, 2.2, 2.27, 2.49, 2.54], "Al149–H271": [2.99, 2.96, 2.82, 2.51, 2.61, 2.29, 1.85], "Al149–H272": [2.42, 2.27, 2.17, 1.88, 1.62, 1.66, 1.72], "Al171–H272": [4.27, 3.73, 3.25, 2.66, 2.14, 1.82, 1.74], "Al179–H271": [3.14, 3.01, 2.85, 2.75, 2.85, 2.91, 2.91], "Al182–H271": [2.85, 2.52, 2.07, 1.77, 1.62, 1.66, 1.72], "H271–H272": [0.74, 0.75, 0.77, 0.9, 1.79, 2.2, 2.13]}}}, "hydrogen's_vibrations_in_r²SCAN": {"moving_atoms_with_all_others_held": ["H271", "H272"], "harmonic_modes_per_cm": {"start": [263, 347, 467, 695, 802, 4354], "top": ["339i", 842, 1033, 1273, 1378, 2029], "end": [818, 990, 1112, 1291, 1476, 1664]}, "zero_point_energy_to_add_eV": {"barrier": {"H": -0.023, "D": -0.016}, "reverse_barrier": {"H": -0.049, "D": -0.035}, "reaction_energy": {"H": 0.026, "D": 0.019}}}, "rates": {"about": "Estimates as (kT/h) exp(−barrier/kT), with any zero-point term above, and with no entropy or tunnelling. They are for atoms that already lie as at that end, so the supply of a reactant isn't in them. A barrier under 0.15 eV has none, nor has a path with no top between its ends, or an end that is held or that lies over a dip. The isotope ratio is from the harmonic partition functions of the modes above. An error of 0.1 eV is a factor of 18 at 125 °C, and of 6 at 400 °C.", "forward at 125 °C": {"log10_per_second": {"HSE06": 8.5, "HISS": 8.5, "r²SCAN": 9.7, "r²SCAN+rVV10": 9.5, "RPBE": 8.9}, "spread_in_decades": 1.2, "rate_over_that_with_D_for_every_moving_H": 2.2}, "forward at 400 °C": {"log10_per_second": {"HSE06": 10.5, "HISS": 10.5, "r²SCAN": 11.2, "r²SCAN+rVV10": 11.1, "RPBE": 10.8}, "spread_in_decades": 0.7, "rate_over_that_with_D_for_every_moving_H": 2.0}, "reverse at 125 °C": {"log10_per_second": {"HSE06": -13.4, "HISS": -16.5, "r²SCAN": -13.3, "r²SCAN+rVV10": -13.0, "RPBE": -10.9}, "spread_in_decades": 5.6, "rate_over_that_with_D_for_every_moving_H": 1.6}, "reverse at 400 °C": {"log10_per_second": {"HSE06": -2.4, "HISS": -4.2, "r²SCAN": -2.4, "r²SCAN+rVV10": -2.2, "RPBE": -0.9}, "spread_in_decades": 3.3, "rate_over_that_with_D_for_every_moving_H": 1.5}}, "electrons_in_HSE06": {"gap of amorphous InGa₃Zn₂O₈, eV": 2.86, "start": {"iao_charges": {"H271": 0.02, "H272": 0.0, "Al149": 0.8, "Al171": 1.09, "Al179": 1.15}, "localised orbitals over the valence edge of amorphous InGa₃Zn₂O₈": [{"eV": 2.46, "spin": "both", "filling": 1.0, "largest_shares": {"Al149": 0.31, "Al171": 0.12, "Al179": 0.09, "O229": 0.06}}]}, "top": {"iao_charges": {"H271": -0.11, "H272": 0.02, "Al149": 0.85, "Al171": 1.08, "Al179": 1.27}, "localised orbitals over the valence edge of amorphous InGa₃Zn₂O₈": [{"eV": 2.81, "spin": "both", "filling": 1.0, "largest_shares": {"Al149": 0.19, "H272": 0.18, "H271": 0.15, "Al171": 0.1}}]}, "end": {"iao_charges": {"H271": -0.28, "H272": -0.24, "Al149": 1.09, "Al171": 1.18, "Al179": 1.29}, "localised orbitals over the valence edge of amorphous InGa₃Zn₂O₈": [{"eV": 0.57, "spin": "both", "filling": 1.0, "largest_shares": {"H271": 0.35, "H272": 0.19, "O105": 0.09, "O229": 0.06}}]}}, "ends_in_HSE06": {"start": [{"atom": "H271", "bonds_angstrom": {"H272": 0.744}}, {"atom": "H272", "bonds_angstrom": {"H271": 0.744}}, {"atom": "Al149", "bonds_angstrom": {"O105": 1.791, "O204": 1.797, "O130": 1.824}, "bond_angles_degrees": [89.4, 92.0, 102.8]}, {"atom": "Al171", "bonds_angstrom": {"O229": 1.854, "O210": 1.86, "O228": 1.882, "O205": 1.946, "O82": 2.094}}, {"atom": "Al179", "bonds_angstrom": {"O112": 1.763, "O62": 1.806, "O216": 1.835, "O106": 1.932}, "bond_angles_degrees": [86.0, 96.7, 97.2, 101.9, 113.0, 148.6]}], "end": [{"atom": "H271", "bonds_angstrom": {"Al182": 1.722, "Al149": 1.86}, "bond_angles_degrees": [137.7]}, {"atom": "H272", "bonds_angstrom": {"Al149": 1.723, "Al171": 1.74}, "bond_angles_degrees": [109.7]}, {"atom": "Al149", "bonds_angstrom": {"H272": 1.723, "O105": 1.797, "O204": 1.833, "O130": 1.842, "H271": 1.86, "O82": 2.077}}, {"atom": "Al171", "bonds_angstrom": {"H272": 1.74, "O210": 1.843, "O228": 1.856, "O205": 1.905, "O229": 1.916, "O82": 2.109}}, {"atom": "Al179", "bonds_angstrom": {"O112": 1.737, "O62": 1.767, "O216": 1.776, "O106": 1.847}, "bond_angles_degrees": [89.0, 94.6, 107.2, 116.2, 117.2, 130.6]}]}, "near_atoms_in_HSE06_angstrom": {"start": {"H272": [0.02, 0.75, -1.41], "H271": [-0.1, 1.47, -1.28], "Al149": [1.37, -0.99, -0.48], "Al182": [-0.82, 1.47, 1.46], "O62": [-2.07, 0.55, 0.48], "O105": [2.28, 0.5, -0.9], "O210": [-0.52, 0.14, 2.61], "Al179": [-1.92, -0.94, -0.54], "Al171": [0.34, -1.46, 2.17], "O113": [0.73, 2.25, 0.99], "O112": [-1.57, -0.58, -2.23], "Al169": [2.16, 1.97, 0.01], "O130": [1.32, -1.43, -2.25], "O82": [2.29, -0.76, 1.93], "O106": [-1.6, -2.84, -0.64], "O84": [-1.27, 2.99, -1.42], "Zn59": [-2.0, 1.31, -2.58], "O204": [2.68, -2.18, -0.17], "O205": [-1.4, -2.16, 2.69], "O229": [0.97, -3.12, 1.63], "Al154": [-2.18, -0.62, 3.07], "In40": [2.26, 0.37, -3.03], "O119": [1.97, 3.22, -1.3], "O90": [0.66, 1.22, -3.99], "O117": [0.68, -3.91, -1.43], "Ga25": [-0.15, -4.04, 0.33], "Al172": [2.91, -2.5, 1.6], "O216": [-3.7, -1.36, -0.6], "Ga7": [0.21, 4.1, -1.45], "O228": [0.79, -1.57, 3.99], "Ga11": [-3.46, -3.17, -0.85], "Al176": [2.68, -0.68, 4.0], "O103": [3.75, 1.87, -3.53], "Al188": [1.43, -3.22, 4.33], "Ga3": [-5.36, 1.39, -2.59]}, "top, those over 0.1 Å from the start": {"H272": [0.0, 0.0, 0.0], "H271": [-0.17, 0.84, -0.32], "Al149": [1.49, -1.03, -0.47], "Al182": [-0.76, 1.44, 1.21], "O62": [-2.25, 0.45, 0.47], "O105": [2.19, 0.54, -0.92], "O210": [-0.52, 0.15, 2.45], "Al179": [-2.27, -0.89, -0.7], "O113": [0.86, 2.29, 1.15], "O106": [-1.75, -2.68, -0.73], "O84": [-1.13, 2.85, -1.28], "Zn59": [-1.77, 1.39, -2.57], "O204": [2.83, -2.17, -0.18], "O229": [1.08, -3.13, 1.68], "O90": [0.47, 1.2, -3.84], "O117": [0.66, -3.89, -1.31], "Ga25": [0.02, -4.16, 0.45], "O216": [-3.97, -1.41, -0.79], "Ga7": [0.27, 4.05, -1.38], "O103": [3.49, 1.9, -3.66], "Ga3": [-5.19, 1.32, -2.5]}, "end, those over 0.1 Å from the start": {"H272": [0.16, -1.58, 0.47], "H271": [0.18, 0.44, -0.18], "Al149": [1.51, -0.85, -0.3], "Al182": [-0.63, 1.33, 1.05], "O62": [-2.21, 0.46, 0.39], "O105": [2.48, 0.55, -0.89], "O210": [-0.52, 0.11, 2.41], "Al179": [-2.36, -0.82, -0.82], "O113": [0.93, 2.28, 1.12], "O112": [-1.67, -0.49, -2.37], "O130": [1.19, -1.33, -2.05], "O82": [2.22, -0.7, 1.65], "O106": [-1.81, -2.58, -0.78], "O84": [-1.06, 2.77, -1.22], "Zn59": [-1.72, 1.42, -2.6], "O229": [1.13, -3.22, 1.85], "Al154": [-2.14, -0.59, 2.98], "In40": [2.13, 0.38, -2.99], "O90": [0.43, 1.22, -3.81], "O117": [0.64, -3.88, -1.25], "Ga25": [0.11, -4.22, 0.53], "O216": [-4.05, -1.38, -0.79], "Ga7": [0.29, 4.02, -1.36], "Ga11": [-3.57, -3.17, -0.91], "Al176": [2.72, -0.69, 4.13], "O103": [3.44, 1.9, -3.69], "Al188": [1.47, -3.25, 4.21], "Ga3": [-5.14, 1.32, -2.5]}}, "other_routes_in_r²SCAN": ["Its top lies 0.06 eV over the given one's."], "run_times": ["r²SCAN relaxation in our DFT code (270 atoms): 85 s on 16 vCPUs (AMD EPYC).", "r²SCAN single point with a search for lower states in our DFT code, 5 runs (269 to 271 atoms): 137 to 334 s each on 16 vCPUs (AMD EPYC).", "sketches of the reaction's routes from a model of springs: 5 s on 2 vCPUs (AMD EPYC).", "searches for saddles and their ends with a learned potential, and not DFT (271 atoms): 41 s on one shared H100.", "r²SCAN single point in our DFT code, 2 runs (271 atoms): 49 s each on 16 vCPUs (AMD EPYC).", "r²SCAN relaxation of a reaction's end in our DFT code, 5 runs (269 to 271 atoms): 78 to 138 s each on 16 vCPUs (AMD EPYC).", "r²SCAN elastic band in our DFT code, 2 runs (271 atoms): 984 to 1,366 s each on 16 vCPUs (AMD EPYC).", "HSE06 relaxation in our DFT code (270 atoms): 25 s on one H200.", "HSE06 single point with a search for lower states in our DFT code (270 atoms): 588 s on 32 vCPUs (AMD EPYC).", "HSE06 relaxation of a reaction's end in our DFT code (271 atoms): 20 s on one H100.", "HSE06 relaxation of a reaction's end in our DFT code, 2 runs (269 to 271 atoms): 21 to 23 s each on one H200.", "HSE06 elastic band in our DFT code (271 atoms): 133 s on one H200.", "HSE06 single point with a search for lower states in our DFT code (271 atoms): 40 s on one H100.", "HSE06 single point with a search for lower states in our DFT code, 3 runs (269 to 271 atoms): 35 to 40 s each on one H200.", "HISS single point with a search for lower states in our DFT code, 4 runs (269 to 271 atoms): 48 to 53 s each on one H200.", "HISS single point with a search for lower states in our DFT code (270 atoms): 559 s on 32 vCPUs (AMD EPYC).", "RPBE single point with a search for lower states in our DFT code, 5 runs (269 to 271 atoms): 113 to 246 s each on 16 vCPUs (AMD EPYC).", "r²SCAN+rVV10 single point with a search for lower states in our DFT code, 5 runs (269 to 271 atoms): 134 to 311 s each on 16 vCPUs (AMD EPYC).", "r²SCAN displacements of hydrogen in our DFT code, 3 runs (271 atoms): 374 to 457 s each on 16 vCPUs (AMD EPYC)."]}